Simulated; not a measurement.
{"formula": "Sc4PdCuGa2", "space_group": "R-3m", "property": "electric field gradients and quadrupole couplings", "method": {"name": "r²SCAN", "program": "our DFT code", "known_error": "In our tests on 74 crystals, 83 quadrupole couplings of various elements lay typically 10% from the measured ones, and within 25% four times in five, though small ones can be far off."}, "notes": ["The gradients are for atoms at rest. Vzz is the tensor's principal value of largest size. A coupling is the size of eQVzz/h, for the isotope's tabulated quadrupole moment Q (Stone, IAEA, INDC(NDS)-0833, 2021). A site's number counts its element's sites in the structure's order.", "The gradient at Pd is what is left of large parts that cancel. In our repeats of gradients over 0.3 × 10²¹ V/m² that passed our other checks, our DFT code's and VASP's sizes differed by over a quarter at 3 of 36 sites of Pd and 12 of 55 of Pt."], "caution": "Some of these results are doubtful; see the notes after them.", "values": {"sites": {"Sc1": {"Vzz_1e21_V_per_m2": -0.2, "asymmetry": 0.0, "isotope": "45Sc", "quadrupole_coupling_size_MHz": 1.08, "highest_NQR_line_MHz": 0.231}, "Sc2": {"Vzz_1e21_V_per_m2": 0.19, "asymmetry": 0.0, "isotope": "45Sc", "quadrupole_coupling_size_MHz": 0.999, "highest_NQR_line_MHz": 0.214}, "Pd": {"Vzz_1e21_V_per_m2": 0.1, "asymmetry": 0.0, "isotope": "105Pd", "quadrupole_coupling_size_MHz": 1.55, "highest_NQR_line_MHz": 0.466}, "Cu": {"Vzz_1e21_V_per_m2": -0.2, "asymmetry": 0.0, "Vzz_axis": "along c (towards a neighbouring Sc)", "isotope": "63Cu", "quadrupole_coupling_size_MHz": 1.07, "highest_NQR_line_MHz": 0.534}, "Ga": {"Vzz_1e21_V_per_m2": 0.05, "asymmetry": 0.0, "isotope": "69Ga", "quadrupole_coupling_size_MHz": 0.208, "highest_NQR_line_MHz": 0.104}}}, "structure": {"cell": {"a": 4.682, "c": 22.94}, "sites": [["Sc", "6c", 0, 0, 0.1257], ["Sc", "6c", 0, 0, 0.3757], ["Pd", "3a", 0, 0, 0], ["Cu", "3b", 0, 0, 0.5], ["Ga", "6c", 0, 0, 0.249]], "relaxed_in": "r²SCAN", "starting_structure": "a calculated one from the Alexandria database"}, "ground_state": {"method": "r²SCAN", "program": "our DFT code", "energy_above_hull_meV_per_atom": 18, "magnetic_order": "none"}, "notes_on_the_results": {"notes": ["By Löwdin's projections, Cu's d orbitals hold 9.71 electrons, and dxy + dx²−y² − (dxz + dyz)/2 − dz² is 0.00, with z along the axis of Vzz. These counts move charge from anions to cations, so they compare only between sites with like neighbours, and to about 0.03 electron. A positive imbalance makes Vzz more positive, but uneven p orbitals, which aren't counted, often outweigh it.", "At Sc1, Sc2, Pd and Ga, a coarser mesh of k-points may change the gradient by up to a quarter, or by 0.04 × 10²¹ V/m² where it is small."]}, "run_times": {"this_property": ["Our DFT code, r²SCAN single point with electric field gradients (8 atoms, 2,916 k-points): 19 s on 16 vCPUs (AMD EPYC).", "Our DFT code, r²SCAN single point with electric field gradients (8 atoms, 1,372 k-points): 31 s on 4 vCPUs (AMD EPYC).", "Our DFT code, r²SCAN single point (8 atoms, 784 k-points): 26 s on 4 vCPUs (AMD EPYC).", "Together these used 8.9 vCPU-minutes."]}}